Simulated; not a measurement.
{"formula": "Y3Pd2Ge4", "space_group": "C2/m", "property": "electric field gradients and quadrupole couplings", "method": {"name": "r²SCAN", "program": "our DFT code", "known_error": "In our tests on 74 crystals, 83 quadrupole couplings of various elements lay typically 10% from the measured ones, and within 25% four times in five, though small ones can be far off."}, "notes": ["The gradients are for atoms at rest. Vzz is the tensor's principal value of largest size. A coupling is the size of eQVzz/h, for the isotope's tabulated quadrupole moment Q (Stone, IAEA, INDC(NDS)-0833, 2021). A site's number counts its element's sites in the structure's order.", "The gradient at Pd is what is left of large parts that cancel. In our repeats of gradients over 0.3 × 10²¹ V/m² that passed our other checks, our DFT code's and VASP's sizes differed by over a quarter at 3 of 36 sites of Pd and 12 of 55 of Pt."], "caution": "Some of these results are doubtful; see the notes after them.", "values": {"sites": {"Y1": {"Vzz_1e21_V_per_m2": 2.33, "asymmetry": 0.63}, "Y2": {"Vzz_1e21_V_per_m2": -1.43, "asymmetry": 0.83}, "Pd": {"Vzz_1e21_V_per_m2": 2.15, "asymmetry": 0.41, "isotope": "105Pd", "quadrupole_coupling_size_MHz": 34.2, "highest_NQR_line_MHz": 9.95}, "Ge1": {"Vzz_1e21_V_per_m2": 8.76, "asymmetry": 0.86, "Vzz_axis": "towards a neighbouring Ge", "isotope": "73Ge", "quadrupole_coupling_size_MHz": 41.5, "highest_NQR_line_MHz": 6.49}, "Ge2": {"Vzz_1e21_V_per_m2": -13.4, "asymmetry": 0.43, "Vzz_axis": "at 46° to its shortest bond (to Pd)", "isotope": "73Ge", "quadrupole_coupling_size_MHz": 63.7, "highest_NQR_line_MHz": 10.5}}}, "structure": {"cell": {"a": 10.789, "b": 4.257, "c": 8.255, "beta": 107.71}, "sites": [["Y", "2a", 0, 0, 0], ["Y", "4i", 0.3718, 0, 0.3059], ["Pd", "4i", 0.3125, 0, 0.64], ["Ge", "4i", 0.0769, 0, 0.4004], ["Ge", "4i", 0.2911, 0, 0.9356]], "relaxed_in": "r²SCAN", "starting_structure": "a calculated one from the Alexandria database"}, "ground_state": {"method": "r²SCAN", "program": "our DFT code", "energy_above_hull_meV_per_atom": 22, "magnetic_order": "none"}, "notes_on_the_results": {"notes": ["By Löwdin's projections, Ge1's p orbital along the axis of Vzz holds 0.89 electrons, and the two across it 1.10 each on average; Ge2's p orbital along the axis of Vzz holds 1.18 electrons, and the two across it 0.91 each on average. These counts move charge from anions to cations, so they compare only between sites with like neighbours, and to about 0.03 electron. In our tests such counts followed large changes of a gradient, but not always those of about 10%.", "At Y1, Y2 and Pd, a coarser mesh of k-points may change the gradient by up to a quarter, or by 0.04 × 10²¹ V/m² where it is small.", "Where the asymmetry is near 1, Vzz's sign and axis say little."]}, "run_times": {"this_property": ["Our DFT code, r²SCAN single point with electric field gradients, 2 runs (9 atoms): 19 s (1,200 k-points) and 33 s (2,304 k-points) on 16 vCPUs (AMD EPYC).", "Our DFT code, r²SCAN single point (9 atoms, 480 k-points): 11 s on 16 vCPUs (AMD EPYC).", "Together these used 17 vCPU-minutes."]}}